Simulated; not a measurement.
{"formula": "Ba3Zn4Ga2", "space_group": "C2/m", "property": "relaxed structure and formation energy", "method": {"name": "r²SCAN", "program": "dft", "known_error": "On alloys and other crystals with few anions or none in our tests, it missed measured formation enthalpies by 0.05 eV per atom and volumes by 1.5% on average. Its competing phases and elements may have used any of our builds. Put on one zero, their energies agreed within 0.13 meV per atom in nine of ten, but about one magnetic run in fifty ended in another state."}, "notes": ["A learned potential took the relaxation's first steps, and DFT finished it. No distortion of lower symmetry was looked for, except any that an order of spins or orbitals brings, so the crystal may be unstable against one.", "The hull is built from a list of measured and predicted phases of these elements, in the same method. Most of those were relaxed by a learned potential and then loosely by DFT, which in a few left the potential's cell as it was.", "The states at the Fermi level are averaged over about 0.1 eV.", "A label such as Ba1 counts that element's sites, in the structure's order.", "The formation energy is relative to bcc Ba, hcp Zn and α-Ga.", "Our list of phases has no other structure of this formula, so none was compared."], "structure": {"cell": {"a": 12.586, "b": 4.448, "c": 9.24, "beta": 94.78}, "sites": [["Ba", "2a", 0, 0, 0], ["Ba", "4i", 0.3356, 0, 0.3367], ["Zn", "4i", 0.0571, 0, 0.3854], ["Zn", "4i", 0.2792, 0, 0.939], ["Ga", "4i", 0.3892, 0, 0.7199]], "relaxed_in": "r²SCAN", "before_relaxation": {"source": "a calculated one from the Alexandria database", "space_group": "C2/m", "cell": {"a": 12.352, "b": 4.613, "c": 9.392, "beta": 100.3}, "sites": [["Ba", "2a", 0, 0, 0], ["Ba", "4i", 0.3314, 0, 0.3354], ["Zn", "4i", 0.0541, 0, 0.3848], ["Zn", "4i", 0.2817, 0, 0.9415], ["Ga", "4i", 0.3949, 0, 0.7238]]}}, "values": {"formation_energy_eV_per_atom": -0.307, "energy_above_hull_meV_per_atom": 53, "cohesive_energy_eV_per_atom": 2.27, "band_gap_eV": 0.0, "states_at_fermi_level_per_eV_per_atom": 0.8, "unenhanced_sommerfeld_coefficient_mJ_per_K2_per_mol_of_atoms": 1.89, "density_g_per_cm3": 5.24, "volume_Å3_per_atom": 28.64, "magnetic_order": "none", "dimensions_of_bonding": 3, "is_polar": false, "nearest_neighbours_Å": {"Zn–Ga": 2.54, "Ba–Ga": 3.55, "Ba–Zn": 3.57}, "neighbours": {"Ba1": "8 Zn (6 at 3.57 and 2 at 3.60 Å) and 4 Ga at 3.60 Å", "Ba2": "4 Ga (2 at 3.55 and 2 at 3.60 Å) and 8 Zn at 3.57 to 3.68 Å", "Zn1": "2 Ga at 2.54 Å, 1 Zn at 2.66 Å and 6 Ba (4 at 3.57 and 2 at 3.58 Å)", "Zn2": "1 Ga at 2.55 Å, 2 Zn at 2.63 Å and 6 Ba at 3.57 to 3.68 Å", "Ga": "3 Zn (2 at 2.54 and 1 at 2.55 Å) and 6 Ba (2 at 3.55 and 4 at 3.60 Å)"}, "lowest_mixture_of_other_formulas": [{"formula": "BaZn5", "space_group": "Cmcm", "share_of_atoms": 0.533, "formation_energy_eV_per_atom": -0.26, "structure_is_from": "the Materials Project"}, {"formula": "Ba8Ga7", "space_group": "P2_13", "share_of_atoms": 0.41, "formation_energy_eV_per_atom": -0.468, "structure_is_from": "the Materials Project"}, {"formula": "Ba5Ga6", "space_group": "P6_3/mcm", "share_of_atoms": 0.056, "formation_energy_eV_per_atom": -0.515, "structure_is_from": "the Materials Project"}], "energy_above_that_mixture_meV_per_atom": 53}, "notes_on_the_results": {"notes": ["No lower state came from starting with parallel or opposed spins."]}, "run_times": {"relaxation_and_ground_state": ["The learned potential PET-MAD, first guess at the structure, which DFT may not use (9 atoms): 16 s on 4 vCPUs (Intel Xeon).", "r²SCAN single point, 5 runs (9 atoms): from 14 s (160 k-points, light settings) to 31 s (50 k-points, spin-polarised) on 4 vCPUs (AMD EPYC), summing to 91 s.", "r²SCAN single point, 10 runs: from 10 s (9 atoms, 128 k-points, spin-polarised, light settings) to 31 s (18 atoms, 80 k-points, spin-polarised, light settings) on 16 vCPUs (AMD EPYC), summing to 2.6 min.", "r²SCAN relaxation, 2 runs (9 atoms, 162 k-points): 10 s (2 steps) and 19 s (8 steps) on 16 vCPUs (AMD EPYC).", "r²SCAN single point with band energies (9 atoms, 200 k-points, bands at 236 k-points): 15 s on 16 vCPUs (AMD EPYC).", "Together these used 60 vCPU-minutes."]}}